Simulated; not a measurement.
{"formula": "In4SnTe7", "space_group": "Pmn2_1", "property": "electric field gradients and quadrupole couplings", "method": {"name": "r²SCAN+rVV10", "program": "dft", "known_error": "In our tests on 74 crystals, 83 quadrupole couplings of various elements lay typically 10% from the measured ones, and within 25% four times in five, though small ones can be far off."}, "notes": ["The gradients are for atoms at rest. Vzz is the tensor's principal value of largest size. A coupling is the size of eQVzz/h, for the isotope's tabulated quadrupole moment Q (Stone, IAEA, INDC(NDS)-0833, 2021). A site's number counts its element's sites in the structure's order.", "Spin–orbit coupling is left out, which can move the gradients at and beside In, Sn and Te. In our tests it moved some heavy elements' by next to nothing, and Bi's in Bi₂Se₃ by over half.", "The remaining notes are on the crystal's structure and ground state.", "Without spin–orbit coupling, a narrow gap in r²SCAN+rVV10 of a compound of Sb, Te, Hg or Tl can be too wide as well as too narrow."], "values": {"sites": {"In1": {"Vzz_1e21_V_per_m2": -6.22, "asymmetry": 0.15, "Vzz_axis": "towards a neighbouring Te", "isotope": "115In", "quadrupole_coupling_size_MHz": 116, "highest_NQR_line_MHz": 19.3}, "In2": {"Vzz_1e21_V_per_m2": -6.85, "asymmetry": 0.36, "Vzz_axis": "towards a neighbouring Te", "isotope": "115In", "quadrupole_coupling_size_MHz": 128, "highest_NQR_line_MHz": 21.1}, "Sn": {"Vzz_1e21_V_per_m2": -11.4, "asymmetry": 0.7}, "Te1": {"Vzz_1e21_V_per_m2": -25.9, "asymmetry": 0.04}, "Te2": {"Vzz_1e21_V_per_m2": -16.3, "asymmetry": 0.2}, "Te3": {"Vzz_1e21_V_per_m2": -51.5, "asymmetry": 0.32}, "Te4": {"Vzz_1e21_V_per_m2": -17.3, "asymmetry": 0.08}}}, "structure": {"cell": {"a": 17.086, "b": 7.496, "c": 7.067}, "sites": [["In", "4b", 0.1246, 0.1599, 0], ["In", "4b", 0.2474, 0.6754, 0.0017], ["Sn", "2a", 0, 0.44, 0.5352], ["Te", "2a", 0, 0.3849, 0.1099], ["Te", "4b", 0.1124, 0.148, 0.5979], ["Te", "4b", 0.1126, 0.8205, 0.1426], ["Te", "4b", 0.2294, 0.6862, 0.6022]], "relaxed_in": "r²SCAN+rVV10", "starting_structure": "a calculated one from the Alexandria database"}, "ground_state": {"method": "r²SCAN+rVV10", "program": "dft", "energy_above_hull_meV_per_atom": 37, "magnetic_order": "none"}, "notes_on_the_results": {"notes": ["By Löwdin's projections, In1's p orbital along the axis of Vzz holds 0.61 electrons, and the two across it 0.57 each on average; In2's p orbital along the axis of Vzz holds 0.62 electrons, and the two across it 0.57 each on average. These counts move charge from anions to cations, so they compare only between sites with like neighbours, and to about 0.03 electron. In our tests an imbalance of under 0.2 electron followed the gradient poorly."]}, "run_times": {"this_property": ["r²SCAN+rVV10 single point with electric field gradients (24 atoms, 48 k-points): 46 s on 16 vCPUs (AMD EPYC).", "r²SCAN+rVV10 single point (24 atoms, 48 k-points): 65 s on 16 vCPUs (AMD EPYC).", "Together these used 30 vCPU-minutes."]}}